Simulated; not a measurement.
{"formula": "LaAlGeO5", "space_group": "C2/c", "property": "phonon spectrum", "method": {"name": "harmonic phonons by finite displacements in r²SCAN", "program": "Our DFT code for the forces and phonopy 4.13 for the interpolation, with our own scripts for the force constants and sums", "known_error": "In our tests of r²SCAN, 11 of 136 crystals with a measured structure had an imaginary mode, and in 7 crystals whose lowest mode was at 20i to 73i cm⁻¹, VASP's lay within 9 cm⁻¹ of it."}, "notes": ["The force constants are from frozen waves at 6 distinct wavevectors, on a superlattice that is at least 11 Å across.", "The LO–TO splitting is from Born charges and ε∞ found by perturbation theory in our DFT code with r²SCAN.", "The optical frequencies at Γ are without the shift of the longitudinal modes.", "The zone's boundary is listed only where a wave doubles the cell.", "A negative frequency is an imaginary one.", "Wavevectors q are in the reciprocal axes of the conventional cell. After ≡ comes the shortest equivalent one.", "The remaining notes are on the crystal's structure and ground state.", "The gap in r²SCAN is typically 20 to 30% too narrow, by our tests."], "caution": "Some of these results are doubtful; see the notes after them.", "structure": {"cell": {"a": 6.677, "b": 8.913, "c": 6.894, "beta": 110.81}, "sites": [["La", "4e", 0, 0.3269, 0.25], ["Al", "4a", 0, 0, 0], ["Ge", "4e", 0, 0.6869, 0.25], ["O", "4e", 0, 0.0649, 0.25], ["O", "8f", 0.1052, 0.1992, 0.602], ["O", "8f", 0.1866, 0.4305, 0.9308]], "relaxed_in": "r²SCAN", "starting_structure": "a calculated one from the Alexandria database"}, "values": {"has_imaginary_modes": true, "most_imaginary_frequency_cm-1": -11, "most_imaginary_at": "q = (1, 0, 0) ≡ (0, 1, 0)", "highest_frequency_cm-1": 847, "optical_frequencies_at_gamma_cm-1": [46, 103, 116, 124, 154, 166, 169, 189, 198, 209, 218, 230, 247, 262, 275, 282, 305, 320, 331, 340, 343, 354, 372, 376, 381, 410, 411, 429, 443, 455, 462, 467, 529, 539, 607, 652, 697, 697, 720, 726, 742, 783, 786, 794, 820], "highest_longitudinal_frequency_at_gamma_cm-1": 847, "frequencies_at_zone_boundary_cm-1": {"q = (1, 0, 0) ≡ (0, 1, 0)": [-11, 61, 92, 108, 110, 148, 155, 157, 169, 179, 192, 210, 222, 226, 230, 264, 268, 268, 285, 294, 318, 321, 336, 352, 365, 367, 368, 385, 391, 395, 423, 458, 466, 482, 489, 560, 561, 624, 637, 719, 729, 733, 757, 761, 789, 794, 800, 800], "q = (1, 0, 1/2) ≡ (0, 1, 1/2)": [50, 50, 110, 110, 132, 132, 168, 168, 175, 175, 192, 192, 223, 223, 241, 241, 267, 267, 288, 288, 330, 330, 350, 350, 371, 371, 377, 377, 403, 403, 445, 445, 473, 473, 498, 498, 563, 563, 698, 698, 728, 728, 758, 758, 773, 773, 826, 826], "q = (1/2, 1/2, 0)": [51, 78, 108, 111, 111, 138, 151, 157, 170, 175, 177, 190, 192, 210, 218, 250, 267, 276, 290, 304, 317, 334, 340, 343, 355, 367, 375, 394, 406, 422, 428, 439, 463, 494, 498, 536, 548, 636, 663, 706, 713, 735, 744, 760, 786, 789, 799, 818], "q = (0, 0, 1/2)": [58, 58, 88, 88, 130, 130, 147, 147, 179, 179, 185, 185, 223, 223, 244, 244, 268, 268, 287, 287, 333, 333, 341, 341, 368, 368, 377, 377, 429, 429, 439, 439, 467, 467, 503, 503, 553, 553, 698, 698, 718, 718, 731, 731, 790, 790, 839, 839], "q = (1/2, 1/2, 1/2)": [58, 81, 96, 117, 131, 136, 146, 151, 158, 177, 187, 197, 211, 217, 236, 255, 256, 271, 289, 301, 318, 332, 343, 350, 376, 379, 381, 391, 391, 422, 427, 444, 453, 465, 510, 519, 554, 573, 695, 703, 713, 722, 743, 761, 771, 785, 816, 845]}, "dispersion_cm-1": {"(ζ, 0, 0)": {"ζ = 0": [0, 0, 0, 46, 108, 116, 124, 154, 169, 174, 199, 209, 213, 218, 247, 254, 262, 282, 305, 310, 331, 331, 340, 345, 354, 372, 376, 386, 411, 429, 443, 455, 459, 462, 529, 539, 555, 607, 652, 697, 720, 726, 740, 769, 783, 786, 795, 820], "ζ = 1/2*": [59, 70, 76, 117, 127, 130, 152, 164, 174, 177, 179, 190, 197, 211, 227, 233, 269, 272, 293, 316, 325, 331, 342, 348, 355, 372, 375, 393, 402, 414, 430, 441, 453, 462, 514, 545, 566, 613, 665, 715, 722, 725, 742, 763, 783, 786, 799, 817], "ζ = 1": [-11, 61, 92, 108, 110, 148, 155, 157, 169, 179, 192, 210, 222, 226, 230, 264, 268, 268, 285, 294, 318, 321, 336, 352, 365, 367, 368, 385, 391, 395, 423, 458, 466, 482, 489, 560, 561, 624, 637, 719, 729, 733, 757, 761, 789, 794, 800, 800]}, "(0, ζ, 0)": {"ζ = 0": [0, 0, 0, 46, 103, 116, 124, 154, 166, 172, 189, 199, 209, 226, 230, 247, 275, 282, 288, 305, 320, 331, 343, 354, 363, 376, 381, 384, 410, 429, 436, 443, 455, 467, 504, 539, 558, 652, 658, 697, 697, 720, 742, 773, 786, 794, 811, 820], "ζ = 1/2*": [-31, 49, 74, 104, 121, 129, 134, 157, 163, 165, 185, 195, 209, 236, 245, 253, 259, 265, 289, 301, 318, 332, 338, 344, 364, 366, 389, 393, 400, 407, 416, 464, 469, 477, 496, 538, 560, 644, 644, 706, 712, 739, 739, 767, 787, 792, 806, 813], "ζ = 1": [-11, 61, 92, 108, 110, 148, 155, 157, 169, 179, 192, 210, 222, 226, 230, 264, 268, 268, 285, 294, 318, 321, 336, 352, 365, 367, 368, 385, 391, 395, 423, 458, 466, 482, 489, 560, 561, 624, 637, 719, 729, 733, 757, 761, 789, 794, 800, 800]}, "(0, 0, ζ)": {"ζ = 0": [0, 0, 0, 46, 116, 123, 124, 154, 169, 176, 198, 199, 209, 218, 231, 247, 262, 275, 282, 305, 322, 331, 340, 348, 354, 372, 376, 391, 411, 429, 443, 455, 462, 462, 510, 529, 539, 607, 652, 697, 698, 720, 726, 783, 786, 792, 820, 840], "ζ = 1/24*": [-3, 8, 15, 48, 116, 122, 124, 154, 169, 177, 196, 201, 208, 219, 231, 247, 261, 275, 282, 305, 322, 331, 340, 348, 354, 372, 375, 391, 411, 429, 443, 454, 462, 463, 510, 529, 539, 606, 653, 697, 698, 720, 726, 783, 785, 792, 820, 840], "ζ = 1/4*": [29, 42, 72, 82, 116, 124, 131, 152, 171, 180, 187, 197, 210, 230, 236, 247, 259, 275, 282, 298, 324, 332, 338, 346, 359, 373, 374, 398, 400, 431, 439, 451, 462, 471, 506, 520, 544, 577, 677, 700, 701, 719, 724, 767, 785, 793, 828, 841], "ζ = 1/2": [58, 58, 88, 88, 130, 130, 147, 147, 179, 179, 185, 185, 223, 223, 244, 244, 268, 268, 287, 287, 333, 333, 341, 341, 368, 368, 377, 377, 429, 429, 439, 439, 467, 467, 503, 503, 553, 553, 698, 698, 718, 718, 731, 731, 790, 790, 839, 839]}}, "density_of_states": {"bin_width_cm-1": 50, "percent_of_modes": [1, 5, 8, 11, 7, 8, 9, 10, 7, 5, 4, 3, 1, 2, 8, 6, 4], "percent_imaginary": 0.1}, "mean_frequency_cm-1": null, "zero_point_energy_meV_per_atom": null, "vibrational_entropy_J_per_K_mol_atoms": null, "isochoric_heat_capacity_J_per_K_mol_atoms": null}, "ground_state": {"method": "r²SCAN", "program": "our DFT code", "energy_above_hull_meV_per_atom": 28, "magnetic_order": "none"}, "notes_on_the_results": {"notes": ["There are imaginary modes at 1 of the 6 wavevectors that were calculated. The lowest calculated mode is 11i cm⁻¹ at the zone-boundary point q = (1, 0, 0) ≡ (0, 1, 0). It has 77% of its kinetic energy on La and 11% on O. La moves furthest. So the crystal would probably distort at 0 K, unless zero-point motion prevents it. Heat can make such a structure stable, which harmonic phonons can't show. The interpolation between the waves goes down to 31i cm⁻¹, which may be its own error.", "The sums over the modes don't count as values, since they need every mode to be real. With every imaginary mode taken as a real one of the same size, the sums over the zone give a mean frequency of 392 cm⁻¹, a zero-point energy of 72.9 meV per atom, and at 298 K an entropy of 18.2 and a heat capacity of 18.2 J/(K·mol of atoms).", "The dispersion's lines are in the reciprocal axes of the conventional cell, and run from Γ up to the wave that doubles the primitive cell. A point with * is interpolated, which is least sure for the lowest branches, and can make a real mode imaginary. At ζ = 0 the longitudinal modes have their shift for that direction. A mode with * that lies below the lowest calculated one may be the interpolation's own error. Here the interpolation may well make the lowest modes too soft."]}, "run_times": {"this_property": ["Our DFT code, r²SCAN single point, 31 runs (16 atoms, 4×4×4 k-mesh): 23 to 50 s each on 4 vCPUs (Intel Xeon), summing to 21 min.", "Our DFT code, r²SCAN single point, 92 runs (32 atoms, 32 k-points): 8 to 57 s each on 16 vCPUs, summing to 35 min.", "Our DFT code, r²SCAN DFPT permittivity and Born charges with their ground state (16 atoms, 48 k-points, further k-points of its own for the field's response): 21 s on 16 vCPUs (Intel Xeon).", "phonopy, phonon spectrum and thermal properties from given force constants (16 atoms): 13 s on 4 vCPUs (Intel Xeon).", "phonopy, phonon density of states from given force constants (16 atoms): 4 s on 4 vCPUs (Intel Xeon).", "phonopy, phonon dispersion from given force constants (16 atoms): 1 s on 4 vCPUs (Intel Xeon).", "Together these used 11 vCPU-hours."]}}